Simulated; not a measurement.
{"series": "recombinative desorption, as the site changes (reaction: Cl* + H* → HCl(g); crystal: Si; face: (001)-2×1 with rebonded SB steps; cover of the other sites: none; site's atoms: Si and Ge)", "what_changes": "the site", "about": "These values are gathered from the members' own records, and the series may have further members that aren't given here. A pair of members is compared in the methods that have both. The methods disagree on it if two put it in opposite orders, each by more than any stated margin, and it's otherwise too close to tell if one is within that margin. Signs are counted likewise. A percentage is null where the mean size is within the margin. Agreement between methods doesn't show that they're right.", "quantities": [{"quantity": "the largest rise on the whole way from the reactants to the products, any desorption included, in eV", "methods_and_checks": ["Plane-wave PAW DFT on slabs in the DFT code, with no zero-point terms. A learned potential proposed the structures, r²SCAN+rVV10 converged them, and any other method is a single point on those. This sort of step missed our check against measurements. Against 6 measured barriers to the desorption of H₂ from Si, Ge and diamond, and of HCl and HBr from Ge, with zero-point terms added and the lowest of our mechanisms for each, r²SCAN+rVV10 was off by 0.33 eV on average (15% of their mean size), and too high in 4. On the same structures the error was 0.34 eV (15%) in HSE06-D3(BJ), 0.43 eV (19%) in rev-vdW-DF2, 0.49 eV (21%) in RPBE. Of 8 differences over 0.3 eV between those cases, r²SCAN+rVV10 had the right sign in 8, and was off by 0.63 eV (39%) on average. Most of the references rest on desorption peaks with an assumed prefactor, and are uncertain by about 15%. The largest misses, on diamond, are each for one mechanism. RPBE has no dispersion term, so can put a state that dispersion binds, as it does a large adsorbed molecule, far too high. The methods' agreement is therefore also counted without it."], "members": [{"member": "at the two atoms of the upper terrace's last dimer (Si–Cl and Ge–H)", "note": "No saddle was found. Its own record lists a doubt. In one of its states a bare dimer is flat, and the methods disagree on what that costs.", "r²SCAN+rVV10": 2.39, "HSE06-D3(BJ)": 2.38, "rev-vdW-DF2": 2.07, "RPBE": 1.79}, {"member": "at two neighbouring rebonded atoms at a step's foot (Si–Cl and Ge–H)", "note": "No saddle was found. Its own record lists a doubt.", "r²SCAN+rVV10": 2.62, "HSE06-D3(BJ)": 2.57, "rev-vdW-DF2": 2.27, "RPBE": 1.94}], "agreement": {"margin": 0.03, "all methods but RPBE": {"on_each_member's_sign": {"agree": 2, "disagree": 0}, "on_each_pair's_order": {"agree": 1, "disagree": 0}}, "all methods": {"on_each_member's_sign": {"agree": 2, "disagree": 0}, "on_each_pair's_order": {"agree": 1, "disagree": 0}}, "HSE06-D3(BJ) against r²SCAN+rVV10": {"on_each_member's_sign": {"agree": 2, "disagree": 0}, "on_each_pair's_order": {"agree": 1, "disagree": 0}, "mean_difference": -0.03, "mean_absolute_difference_as_percent_of_the_mean_size": 1.2, "mean_absolute_difference_in_changes_between_members_as_percent_of_their_mean_size": 17.4}, "rev-vdW-DF2 against r²SCAN+rVV10": {"on_each_member's_sign": {"agree": 2, "disagree": 0}, "on_each_pair's_order": {"agree": 1, "disagree": 0}, "mean_difference": -0.335, "mean_absolute_difference_as_percent_of_the_mean_size": 13.4, "mean_absolute_difference_in_changes_between_members_as_percent_of_their_mean_size": 13.0}, "RPBE against r²SCAN+rVV10": {"on_each_member's_sign": {"agree": 2, "disagree": 0}, "on_each_pair's_order": {"agree": 1, "disagree": 0}, "mean_difference": -0.64, "mean_absolute_difference_as_percent_of_the_mean_size": 25.5, "mean_absolute_difference_in_changes_between_members_as_percent_of_their_mean_size": 34.8}}}, {"quantity": "the reaction energy, in eV", "methods_and_checks": ["Plane-wave PAW DFT on slabs in the DFT code, with no zero-point terms. A learned potential proposed the structures, r²SCAN+rVV10 converged them, and any other method is a single point on those. This sort of step missed our check against measurements. Against 6 measured barriers to the desorption of H₂ from Si, Ge and diamond, and of HCl and HBr from Ge, with zero-point terms added and the lowest of our mechanisms for each, r²SCAN+rVV10 was off by 0.33 eV on average (15% of their mean size), and too high in 4. On the same structures the error was 0.34 eV (15%) in HSE06-D3(BJ), 0.43 eV (19%) in rev-vdW-DF2, 0.49 eV (21%) in RPBE. Of 8 differences over 0.3 eV between those cases, r²SCAN+rVV10 had the right sign in 8, and was off by 0.63 eV (39%) on average. Most of the references rest on desorption peaks with an assumed prefactor, and are uncertain by about 15%. The largest misses, on diamond, are each for one mechanism. RPBE has no dispersion term, so can put a state that dispersion binds, as it does a large adsorbed molecule, far too high. The methods' agreement is therefore also counted without it."], "members": [{"member": "at the two atoms of the upper terrace's last dimer (Si–Cl and Ge–H)", "note": "Its own record lists a doubt. In one of its states a bare dimer is flat, and the methods disagree on what that costs.", "r²SCAN+rVV10": 2.39, "HSE06-D3(BJ)": 2.38, "rev-vdW-DF2": 2.07, "RPBE": 1.79}, {"member": "at two neighbouring rebonded atoms at a step's foot (Si–Cl and Ge–H)", "note": "Its own record lists a doubt.", "r²SCAN+rVV10": 2.62, "HSE06-D3(BJ)": 2.57, "rev-vdW-DF2": 2.27, "RPBE": 1.94}], "agreement": {"margin": 0.03, "all methods but RPBE": {"on_each_member's_sign": {"agree": 2, "disagree": 0}, "on_each_pair's_order": {"agree": 1, "disagree": 0}}, "all methods": {"on_each_member's_sign": {"agree": 2, "disagree": 0}, "on_each_pair's_order": {"agree": 1, "disagree": 0}}, "HSE06-D3(BJ) against r²SCAN+rVV10": {"on_each_member's_sign": {"agree": 2, "disagree": 0}, "on_each_pair's_order": {"agree": 1, "disagree": 0}, "mean_difference": -0.03, "mean_absolute_difference_as_percent_of_the_mean_size": 1.2, "mean_absolute_difference_in_changes_between_members_as_percent_of_their_mean_size": 17.4}, "rev-vdW-DF2 against r²SCAN+rVV10": {"on_each_member's_sign": {"agree": 2, "disagree": 0}, "on_each_pair's_order": {"agree": 1, "disagree": 0}, "mean_difference": -0.335, "mean_absolute_difference_as_percent_of_the_mean_size": 13.4, "mean_absolute_difference_in_changes_between_members_as_percent_of_their_mean_size": 13.0}, "RPBE against r²SCAN+rVV10": {"on_each_member's_sign": {"agree": 2, "disagree": 0}, "on_each_pair's_order": {"agree": 1, "disagree": 0}, "mean_difference": -0.64, "mean_absolute_difference_as_percent_of_the_mean_size": 25.5, "mean_absolute_difference_in_changes_between_members_as_percent_of_their_mean_size": 34.8}}}]}